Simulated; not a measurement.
{"formula": "Sr6Si2NH", "space_group": "P2_1/c", "property": "refractive index and optical absorption", "method": {"name": "r²SCAN+rVV10 by independent particles, moved to HSE06's gap, without excitons, local fields, phonons or spin–orbit coupling", "program": "dft", "known_error": "In our tests on 54 crystals with direct gaps over 1.2 eV, it missed the refractive index measured below the gap by 3% on average, while Abbe numbers were about a quarter too high, and absorption near the edge was often only half the measured."}, "notes": ["The onsets share the error of HSE06's gap. In our tests on 150 semiconductors to which it gave 1 to 4 eV, HSE06 missed the measured gap by 0.3 eV on average, and was up to about 1 eV too narrow in ionic ones."], "caution": "The crystal's structure or ground state is in some doubt; see the notes after the results.", "values": {"refractive_index_at_long_wavelengths": 3.22, "electronic_permittivity": 10.4, "refractive_index_at_589_nm": 4.14, "refractive_index_at_589_nm_by_polarisation": {"at 19° from a": 4.05, "along b": 4.17, "at 54° from c": 4.19}, "birefringence_at_long_wavelengths": 0.061, "birefringence_at_589_nm": 0.132, "abbe_number": null, "onset_of_direct_absorption_at_1_per_μm_eV": 1.32, "onset_above_band_gap_eV": 0.05, "onset_of_direct_absorption_at_10_per_μm_eV": 1.62, "direct_absorption_at_589_nm_per_μm": 31, "efficiency_of_an_ideal_solar_cell_0.5_μm_thick_by_direct_absorption_percent": 31.8}, "structure": {"cell": {"a": 7.201, "b": 7.341, "c": 12.509, "beta": 125.03}, "sites": [["Sr", "4e", 0.1656, 0.016, 0.2406], ["Sr", "4e", 0.2366, 0.7183, 0.0391], ["Sr", "4e", 0.3213, 0.199, 0.0397], ["Si", "4e", 0.2607, 0.0437, 0.7496], ["N", "2a", 0, 0, 0], ["H", "2d", 0.5, 0, 0.5]], "relaxed_in": "r²SCAN+rVV10", "starting_structure": "a guess, made by putting other elements into another crystal's structure, and relaxing or resizing it with learned potentials"}, "ground_state": {"method": "r²SCAN+rVV10", "program": "dft", "energy_above_hull_meV_per_atom": 0, "magnetic_order": "none"}, "notes_on_the_results": {"notes": ["Every transition is moved up by 0.25 eV, which makes the least direct gap 1.27 eV, as in HSE06. That is also its band gap.", "The transition across r²SCAN+rVV10's least direct gap, at Γ, is allowed: its Kane energy 2|p|²/m is 1.56 eV, as a mean over polarisations. That is summed over the 2 transitions within about 0.03 eV of the lowest. Another strong transition lies only 0.14 eV higher, and isn't counted.", "The polarisations' onsets lie close together: their spread, from where one reaches 1 per μm to where all do, is 0.07 eV.", "Up to 8 eV, the mean ε₂, smoothed by 0.1 eV, has a peak of 16 at 2.4 eV.", "Light of 589 nm lies above the direct gap, so the index there is the real part of a complex one, which we haven't tested and which can change fast with the wavelength. The mean index doesn't rise from 656 nm to 486, where it is 4.25 and 3.30, so it has no Abbe number.", "Sunlight (AM1.5G) offers 36.7 mA/cm² above the band gap of 1.27 eV, of which a film 500 nm thick on a mirror, with no reflection at its front, absorbs 35.5. With only the radiative loss of a perfect absorber with that gap, a film's efficiency would be 31.8%.", "The remaining notes are on the crystal's structure and ground state.", "At its size, the gap in r²SCAN+rVV10 is typically 20 to 40% too narrow, by our tests, and can be under half the real one."]}, "run_times": {"this_property": ["HSE06 single point with band energies (20 atoms, 36 k-points, bands at 6 k-points): 58 s on 32 vCPUs (Intel Xeon).", "r²SCAN+rVV10 single point with independent-particle optics (20 atoms, 36 k-points, 18-point k-mesh for the optics, 231 bands, k·p interpolation between the k-points): 41 s on 16 vCPUs (Intel Xeon).", "r²SCAN+rVV10 single point with independent-particle optics (20 atoms, 36 k-points, 1 k-point for the optics, 91 empty bands): 20 s on 16 vCPUs (Intel Xeon).", "Together these used 47 vCPU-minutes."]}}